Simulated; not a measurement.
{"formula": "BaLaAuSe3", "space_group": "Cmcm", "property": "orbital make-up of the electronic states", "method": {"name": "r²SCAN+rVV10, with Löwdin's projections of the states", "program": "our DFT code", "known_error": "In our tests on 61 crystals, our DFT code and VASP agreed within 0.05 eV on a centre and 1 point on a share nine times in ten, but another choice of orbitals often changes a share by 10 to 60% of itself, and typically moves a centre by 0.1 eV, or by 0.3 for an early metal's d and 0.7 for a metal's p."}, "notes": ["Our DFT code projects the states on free atoms' orbitals, made orthogonal by Löwdin's method, and our own script averages over energy, so counts and shares are approximate.", "A shell's centre is the mean energy of the middle 80% of its filled states, over all its element's atoms, and its marks are the means around their 10% and 90% points. Its count includes its share of the bonds, so a formally empty shell has one too.", "Energies are from the valence-band top, and states are counted down to −12 eV, or −17 for Ba 5p, La 5d and Se 4p. A shell may have gaps between its marks, so its centre is a mean and needn't be a level. Weight in a distant band can pull a mark far out, and the centre too.", "The shares of the highest filled and the lowest empty state are means over any states that are degenerate with them. Those within 0.3 eV can differ, since a flatter band nearby can outweigh that state.", "The rest of the states lies in shells that aren't named, such as most elements' outer s, or in no orbital, as between the atoms. Most metals' empty p shells aren't projected on, so their neighbours' counts and shares take in part of that weight.", "The empty d shell of Ba is projected on for the shares, and not for the counts.", "The d shells of Ba and La are wide enough to take in part of the neighbours' states, so their weight in the filled states can be too high.", "The f shell of La is empty in the free atom, so its count is mixed in from other states, and its weight in the filled states depends much on the projection.", "r²SCAN puts the empty f levels of La too low, so their share of the lowest empty states can be too high.", "These states are calculated without spin–orbit coupling, which would split Au 5d, Ba 5p and Se 4p.", "The remaining notes are on the crystal's structure and ground state.", "The gap in r²SCAN+rVV10 is typically 20 to 30% too narrow, by our tests."], "structure": {"cell": {"a": 4.333, "b": 14.15, "c": 11.041}, "sites": [["Ba", "4c", 0, 0.2496, 0.25], ["La", "4a", 0, 0, 0], ["Au", "4c", 0, 0.5336, 0.25], ["Se", "4c", 0, 0.9194, 0.25], ["Se", "8f", 0, 0.3569, 0.5598]], "relaxed_in": "r²SCAN+rVV10", "starting_structure": "a calculated one from the Open Quantum Materials Database"}, "values": {"filled_shells": {"Ba 5p": {"electrons_per_atom": 6.0, "centre_eV": -12.88, "lower_mark_eV": -13.5, "upper_mark_eV": -11.9}, "La 5d": {"electrons_per_atom": 1.9, "centre_eV": null, "lower_mark_eV": null, "upper_mark_eV": -1.0}, "La 4f": {"electrons_per_atom": 0.2, "centre_eV": -1.26, "lower_mark_eV": -3.7, "upper_mark_eV": -0.4}, "Au 5d": {"electrons_per_atom": 9.7, "centre_eV": -3.62, "lower_mark_eV": -4.5, "upper_mark_eV": -1.1}, "Se 4p": {"electrons_per_atom": 4.9, "centre_eV": -2.25, "lower_mark_eV": -4.5, "upper_mark_eV": -0.7}}, "shares_within_0.3_eV_of_the_valence_band_top_percent": {"Se 4p": 68, "Au 5d": 20, "La 4f": 5, "Ba 5d": 2, "La 5d": 2, "the rest": 3}, "shares_within_0.3_eV_of_the_conduction_band_bottom_percent": {"La 5d": 43, "Ba 5d": 26, "Se 4p": 8, "La 4f": 4, "Au 5d": 3, "the rest": 16}, "shares_of_the_highest_filled_state_percent": {"Se 4p": 73, "Au 5d": 19, "La 4f": 5, "Ba 5d": 1, "the rest": 2}, "shares_of_the_lowest_empty_state_percent": {"La 5d": 49, "Ba 5d": 30, "Se 4p": 5, "Au 5d": 5, "La 4f": 1, "the rest": 9}}, "ground_state": {"method": "r²SCAN+rVV10", "program": "our DFT code", "energy_above_hull_meV_per_atom": 9, "magnetic_order": "none"}, "notes_on_the_results": {"notes": ["Part of La 5d lies far down, among the s bands, which pull its lower mark down to −11.0 eV, and can pull its centre too, which comes out at −3.19 eV, so neither is given as a value.", "The highest energy at which Ba 5p holds most of the states is −12.66 eV, with no empty range between that and the next filled states."]}, "run_times": {"this_property": ["Our DFT code, r²SCAN+rVV10 single point with density of states, 2 runs (12 atoms, 108 k-points, 980-point k-mesh for the density of states): 41 to 52 s each on 16 vCPUs (AMD EPYC).", "Of these, the runs added for the analysis of the shells (methods run: r²SCAN+rVV10) used 11 vCPU-minutes.", "Of these, the runs added for the analysis of the band edges (methods run: r²SCAN+rVV10) used 14 vCPU-minutes.", "A calculation may also rest on runs that weren't added for it."]}}